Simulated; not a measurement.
{"series": "A free film of antipolar orthorhombic (Pbca) ZrO2 with (201) faces, 8 layers of cations thick, at its crystal's own lattice, with n × (H2O taken up) on each face of the cell", "what_changes": "the number n", "about": "These values are gathered from the members' own records, and the series may have further members that aren't given here. A pair of members is compared in the methods that have both. The methods disagree on it if two put it in opposite orders, each by more than any stated margin, and it's otherwise too close to tell if one is within that margin. Signs are counted likewise. A percentage is null where the mean size is within the margin. Agreement between methods doesn't show that they're right.", "quantities": [{"quantity": "the mean surface energy of its two faces, against free H2O at 0 K, in J/m²", "methods_and_checks": ["Single points, in VASP unless another code is named, on r²SCAN+rVV10 structures that the learned potential PET-MAD searched, at 0 K with static nuclei. One-shot HSE06 is HSE06's energy and levels on r²SCAN+rVV10's orbitals, without self-consistency. r²SCAN+rVV10's adsorption energies of water, with no vibrations, against 10 heats measured on oxides' powders: 39% off on average (our mark is 25%), and 10 are too large in size; the changes between them are 59% off (mark 50%), and 26 of 33 go the right way. This missed our marks. r²SCAN+rVV10's adsorption energies of water and ammonia, with no vibrations, against 6 from thermal desorption off single faces of TiO2 and MgO: 24% off on average (our mark is 25%), and 5 are too large in size; the changes between them are 40% off (mark 50%), and 6 of 6 go the right way. This met our marks. r²SCAN+rVV10's surface energies with water, against 7 measured on powders: 62% off on average (our mark is 25%), and 0 are too large in size; the changes between them are 92% off (mark 50%), and 13 of 17 go the right way. This missed our marks. A search with twice the effort, from another seed, found a lower form, by over 0.02 J/m², in 3 of 34 films with an ending or moved ions that keep their phase. The largest gain was 0.09 J/m², or 8% of their mean surface energy. The records give the forms so found, but a film with no such start may have missed as much."], "members": [{"member": "n = 3", "r²SCAN+rVV10": 0.646, "r²SCAN": 0.499, "PBEsol": 0.429, "LDA": 0.402, "one-shot HSE06": 0.491}, {"member": "n = 6", "note": "Some of its molecules are on no cation, and its levels depend on how those are turned, so they aren't compared.", "r²SCAN+rVV10": -0.067, "r²SCAN": -0.134, "PBEsol": -0.201, "LDA": -0.445, "one-shot HSE06": -0.054}], "agreement": {"margin": 0.02, "all methods": {"on_each_member's_sign": {"agree": 2, "disagree": 0}, "on_each_pair's_order": {"agree": 1, "disagree": 0}}, "r²SCAN against r²SCAN+rVV10": {"on_each_member's_sign": {"agree": 2, "disagree": 0}, "on_each_pair's_order": {"agree": 1, "disagree": 0}, "mean_difference": -0.107, "mean_absolute_difference_as_percent_of_the_mean_size": 30.0, "mean_absolute_difference_in_changes_between_members_as_percent_of_their_mean_size": 11.2}, "PBEsol against r²SCAN+rVV10": {"on_each_member's_sign": {"agree": 2, "disagree": 0}, "on_each_pair's_order": {"agree": 1, "disagree": 0}, "mean_difference": -0.176, "mean_absolute_difference_as_percent_of_the_mean_size": 49.2, "mean_absolute_difference_in_changes_between_members_as_percent_of_their_mean_size": 11.6}, "LDA against r²SCAN+rVV10": {"on_each_member's_sign": {"agree": 2, "disagree": 0}, "on_each_pair's_order": {"agree": 1, "disagree": 0}, "mean_difference": -0.311, "mean_absolute_difference_as_percent_of_the_mean_size": 87.2, "mean_absolute_difference_in_changes_between_members_as_percent_of_their_mean_size": 18.8}, "one-shot HSE06 against r²SCAN+rVV10": {"on_each_member's_sign": {"agree": 2, "disagree": 0}, "on_each_pair's_order": {"agree": 1, "disagree": 0}, "mean_difference": -0.071, "mean_absolute_difference_as_percent_of_the_mean_size": 23.6, "mean_absolute_difference_in_changes_between_members_as_percent_of_their_mean_size": 23.6}}}, {"quantity": "the film's energy over the compound's usual crystal, against free H2O at 0 K, in meV per cation", "methods_and_checks": ["Single points, in VASP unless another code is named, on r²SCAN+rVV10 structures that the learned potential PET-MAD searched, at 0 K with static nuclei. One-shot HSE06 is HSE06's energy and levels on r²SCAN+rVV10's orbitals, without self-consistency. r²SCAN+rVV10's adsorption energies of water, with no vibrations, against 10 heats measured on oxides' powders: 39% off on average (our mark is 25%), and 10 are too large in size; the changes between them are 59% off (mark 50%), and 26 of 33 go the right way. This missed our marks. r²SCAN+rVV10's adsorption energies of water and ammonia, with no vibrations, against 6 from thermal desorption off single faces of TiO2 and MgO: 24% off on average (our mark is 25%), and 5 are too large in size; the changes between them are 40% off (mark 50%), and 6 of 6 go the right way. This met our marks. r²SCAN+rVV10's surface energies with water, against 7 measured on powders: 62% off on average (our mark is 25%), and 0 are too large in size; the changes between them are 92% off (mark 50%), and 13 of 17 go the right way. This missed our marks. A search with twice the effort, from another seed, found a lower form, by over 0.02 J/m², in 3 of 34 films with an ending or moved ions that keep their phase. The largest gain was 0.09 J/m², or 8% of their mean surface energy. The records give the forms so found, but a film with no such start may have missed as much."], "members": [{"member": "n = 3", "r²SCAN+rVV10": 210.9, "r²SCAN": 186.2, "PBEsol": 167.1, "LDA": 144.6, "one-shot HSE06": 198.8}, {"member": "n = 6", "note": "Some of its molecules are on no cation, and its levels depend on how those are turned, so they aren't compared.", "r²SCAN+rVV10": 1.4, "r²SCAN": 0.4, "PBEsol": -18.0, "LDA": -104.2, "one-shot HSE06": 38.6}], "agreement": {"margin": 3.0, "all methods": {"on_each_member's_sign": {"agree": 1, "disagree": 1}, "on_each_pair's_order": {"agree": 1, "disagree": 0}}, "r²SCAN against r²SCAN+rVV10": {"on_each_member's_sign": {"agree": 1, "disagree": 0, "too_close_to_tell": 1}, "on_each_pair's_order": {"agree": 1, "disagree": 0}, "mean_difference": -12.9, "mean_absolute_difference_as_percent_of_the_mean_size": 12.1, "mean_absolute_difference_in_changes_between_members_as_percent_of_their_mean_size": 11.3}, "PBEsol against r²SCAN+rVV10": {"on_each_member's_sign": {"agree": 1, "disagree": 0, "too_close_to_tell": 1}, "on_each_pair's_order": {"agree": 1, "disagree": 0}, "mean_difference": -31.6, "mean_absolute_difference_as_percent_of_the_mean_size": 29.8, "mean_absolute_difference_in_changes_between_members_as_percent_of_their_mean_size": 11.6}, "LDA against r²SCAN+rVV10": {"on_each_member's_sign": {"agree": 1, "disagree": 0, "too_close_to_tell": 1}, "on_each_pair's_order": {"agree": 1, "disagree": 0}, "mean_difference": -86.0, "mean_absolute_difference_as_percent_of_the_mean_size": 81.0, "mean_absolute_difference_in_changes_between_members_as_percent_of_their_mean_size": 18.8}, "one-shot HSE06 against r²SCAN+rVV10": {"on_each_member's_sign": {"agree": 1, "disagree": 0, "too_close_to_tell": 1}, "on_each_pair's_order": {"agree": 1, "disagree": 0}, "mean_difference": 12.6, "mean_absolute_difference_as_percent_of_the_mean_size": 23.2, "mean_absolute_difference_in_changes_between_members_as_percent_of_their_mean_size": 23.5}}}, {"quantity": "the energy of the change from the bare film, against free H2O at 0 K, in eV for each (H2O taken up)", "methods_and_checks": ["Single points, in VASP unless another code is named, on r²SCAN+rVV10 structures that the learned potential PET-MAD searched, at 0 K with static nuclei. One-shot HSE06 is HSE06's energy and levels on r²SCAN+rVV10's orbitals, without self-consistency. r²SCAN+rVV10's adsorption energies of water, with no vibrations, against 10 heats measured on oxides' powders: 39% off on average (our mark is 25%), and 10 are too large in size; the changes between them are 59% off (mark 50%), and 26 of 33 go the right way. This missed our marks. r²SCAN+rVV10's adsorption energies of water and ammonia, with no vibrations, against 6 from thermal desorption off single faces of TiO2 and MgO: 24% off on average (our mark is 25%), and 5 are too large in size; the changes between them are 40% off (mark 50%), and 6 of 6 go the right way. This met our marks. r²SCAN+rVV10's surface energies with water, against 7 measured on powders: 62% off on average (our mark is 25%), and 0 are too large in size; the changes between them are 92% off (mark 50%), and 13 of 17 go the right way. This missed our marks. A search with twice the effort, from another seed, found a lower form, by over 0.02 J/m², in 3 of 34 films with an ending or moved ions that keep their phase. The largest gain was 0.09 J/m², or 8% of their mean surface energy. The records give the forms so found, but a film with no such start may have missed as much."], "members": [{"member": "n = 3", "r²SCAN+rVV10": -1.752, "r²SCAN": -1.615, "PBEsol": -1.589, "LDA": -2.01, "one-shot HSE06": -1.497}, {"member": "n = 6", "note": "Some of its molecules are on no cation, and its levels depend on how those are turned, so they aren't compared.", "r²SCAN+rVV10": -1.435, "r²SCAN": -1.303, "PBEsol": -1.288, "LDA": -1.669, "one-shot HSE06": -1.176}], "agreement": {"margin": 0.03, "all methods": {"on_each_member's_sign": {"agree": 2, "disagree": 0}, "on_each_pair's_order": {"agree": 1, "disagree": 0}}, "r²SCAN against r²SCAN+rVV10": {"on_each_member's_sign": {"agree": 2, "disagree": 0}, "on_each_pair's_order": {"agree": 1, "disagree": 0}, "mean_difference": 0.135, "mean_absolute_difference_as_percent_of_the_mean_size": 8.4, "mean_absolute_difference_in_changes_between_members_as_percent_of_their_mean_size": 1.6}, "PBEsol against r²SCAN+rVV10": {"on_each_member's_sign": {"agree": 2, "disagree": 0}, "on_each_pair's_order": {"agree": 1, "disagree": 0}, "mean_difference": 0.155, "mean_absolute_difference_as_percent_of_the_mean_size": 9.7, "mean_absolute_difference_in_changes_between_members_as_percent_of_their_mean_size": 5.0}, "LDA against r²SCAN+rVV10": {"on_each_member's_sign": {"agree": 2, "disagree": 0}, "on_each_pair's_order": {"agree": 1, "disagree": 0}, "mean_difference": -0.246, "mean_absolute_difference_as_percent_of_the_mean_size": 15.4, "mean_absolute_difference_in_changes_between_members_as_percent_of_their_mean_size": 7.6}, "one-shot HSE06 against r²SCAN+rVV10": {"on_each_member's_sign": {"agree": 2, "disagree": 0}, "on_each_pair's_order": {"agree": 1, "disagree": 0}, "mean_difference": 0.257, "mean_absolute_difference_as_percent_of_the_mean_size": 16.1, "mean_absolute_difference_in_changes_between_members_as_percent_of_their_mean_size": 1.3}}}, {"quantity": "the mean surface stress, in N/m", "methods_and_checks": ["Single points, in VASP unless another code is named, on r²SCAN+rVV10 structures that the learned potential PET-MAD searched, at 0 K with static nuclei. One-shot HSE06 is HSE06's energy and levels on r²SCAN+rVV10's orbitals, without self-consistency. It hasn't been checked against measurements. A search with twice the effort, from another seed, found a lower form, by over 0.02 J/m², in 3 of 34 films with an ending or moved ions that keep their phase. The largest gain was 0.09 J/m², or 8% of their mean surface energy. The records give the forms so found, but a film with no such start may have missed as much."], "members": [{"member": "n = 3", "r²SCAN+rVV10": 0.75}, {"member": "n = 6", "note": "Some of its molecules are on no cation, and its levels depend on how those are turned, so they aren't compared.", "r²SCAN+rVV10": -0.05}]}]}